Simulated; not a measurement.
{"property": "adsorption energy", "adsorbate": "SiCl2", "adsorbate_name": "silicon dichloride", "adsorbate_formula": "Cl2Si", "surface": "bare RuAl(110)", "series": ["Adsorption of SiCl2 on bare silicides and aluminides, changing the compound"], "definition": "The energy of the slab with one adsorbate, less those of the relaxed clean slab and the free adsorbate, so that a negative one means binding. It has no zero-point, thermal or spin–orbit term.", "method": "Plane-wave PAW DFT, with a dipole correction and Gaussian smearing of 0.2 eV, extrapolated to none. r²SCAN+rVV10 relaxed the slabs at a cutoff of 570 eV with a shifted 2×2 mesh, and their energies are single points with a Γ-centred 3×3 mesh. rev-vdW-DF2 and vdW-DF2 each relaxed the lowest structure and its references again, with no search of its own (so a looser form may be lower in it) and with the slab scaled to its own lattice, at 510 eV (570 for vdW-DF2). The free adsorbate is in a box, at Γ with 0.01 eV of smearing. The DFT code's cutoffs are the middle of a smooth edge, and its single points have its search for lower electronic states. The slab's runs have no spin, though r²SCAN+rVV10 would lower the clean one's free energy at this smearing by 0.04 eV by making it magnetic, which is probably an artefact.", "slab": "The slab was cut from the bulk crystal, with 4 atomic layers. The lowest 2 are held at the bulk's places. Its cell has 32 Ru and 32 Al, and one adsorbate on one side, which is 1.00 per nm².", "search": "The learned potential PET-MAD with D3 and another learned potential proposed poses from 208 starts and 24 further moves. DFT took a few steps in 12 trials, and went on to relax 4. The search was for the whole molecule, and didn't look for its reactions, whose products may lie much lower. Starts were put in contact, so a barrier may lie between the gas and a structure here.", "known_errors": "Against 21 measured energies of atoms, CH₃, CO and NO on late transition metals, most at a higher coverage than ours, r²SCAN+rVV10 failed our check. It missed them by 0.55 eV on average (23% of their mean), always binding too strongly, and changes between like cases by 0.14 eV (38%). The other methods' errors in the energies were 20% in rev-vdW-DF2, 8% in vdW-DF2 and 8% in RPBE. For CO and NO alone r²SCAN+rVV10's error was 51%, and it put CO on another site on 4 of 5 metals where it is measured on top. None of those adsorbates had Cl or Si. Against the RPA on its own structures, on Cu, Ru, Mo and TiN, r²SCAN+rVV10 bound molecules more strongly by 0.42 eV on average (44%, in 38 cases), and atoms and radicals by 0.45 eV (12%, in 17). rev-vdW-DF2 did so by 21% and 13%. In 70 random cases, two searches that were at least as thorough as this one differed by over 0.05 eV in five (by up to 1.2 eV, or about 50%), and in a sixth only one of them found a minimum with the molecule whole. So a lower structure is missed in a few per cent or more. In 25 cases, 1.3 to 2 times the area moved the energy by 0.02 eV on average (1%), and 0.19 at most. On ten metallic faces two more held layers moved CO's and O's energies by 0.06 eV on average (2%), and by 0.13 at most.", "adsorption_energy_eV": {"r²SCAN+rVV10": -3.69, "rev-vdW-DF2": -3.25, "vdW-DF2": -2.3}, "agreement": "The 3 functionals agree on the sign. They span 1.39 eV, or 38% of r²SCAN+rVV10's value.", "lower_product_from_another_start": {"about": "So in r²SCAN+rVV10 the whole adsorbate is at best metastable. The barrier to this wasn't calculated and may be high, and other products may lie lower.", "binding": "It is split into ClSi (bonded to the surface's Al and Ru) and Cl (bonded to the surface's Al and Ru). Within the adsorbate 1 Si–Cl bond opened.", "energy_from_the_same_zero_eV": {"r²SCAN+rVV10": -4.4, "rev-vdW-DF2": -3.87, "vdW-DF2": -2.67}}, "in_r²SCAN+rVV10": {"geometry": {"about": "A bond here is a distance within 0.4 Å of the sum of two covalent radii, or 0.3 Å with H.", "binding": "Its Si is bonded to 2 Ru of the surface.", "bonds_to_the_surface": {"adsorbate Si (which had bonds to 2 Cl) to surface Ru": {"ang": [2.35, 2.35], "bond_index_ICOBI": [0.61, 0.61]}}, "height_of_its_lowest_Si_over_the_outermost_Al_and_Ru_ang": 1.83, "its_most_changed_bonds_free_and_adsorbed_ang": {"Si–Cl": [[2.079, 2.101], [2.08, 2.101]]}, "angles_free_and_adsorbed_deg": {"at its bonded Si": [[101.5], [100.3]]}, "largest_move_in_the_slab_but_for_H_ang": {"Ru": 0.1}, "shortest_distance_to_its_periodic_images_ang": 7.87}, "parts_of_the_energy_eV": {"straining_the_slab": 0.11, "straining_the_adsorbate": 0.01, "joining_the_two_in_those_shapes": -3.81}, "rVV10's_term_within_the_whole_eV": -0.34, "bader_charges_e": {"net_on_the_adsorbate's_atoms": 0.06, "at_its_closest_bonds_before_and_after": {"adsorbate Si (which had bonds to 2 Cl)": [1.51, 1.59], "surface Ru": [-1.84, -1.89]}}, "dipole_of_the_free_adsorbate_debye": 0.78, "work_function_clean_and_covered_eV": [4.82, 5.33], "d_band_centre_of_the_clean_site_from_the_fermi_level_eV": {"Ru": -0.92}, "vibrations": {"about": "Harmonic and unscaled. The slab is fixed but for atoms bonded to the adsorbate (unless 6.5 or more times as heavy as their partner), so some modes are partly the slab's. The zero-point change is with all of it fixed. The adsorbed list has only modes with over 12% of their kinetic energy on the adsorbate. Modes against the surface are rough, and those under 100 cm⁻¹ aren't listed.", "free_per_cm": [509, 504, 197], "adsorbed_per_cm": [515, 477, 277, 266, 192, 181, 158, 143, 118, 110], "change_of_zero_point_energy_on_adsorption_eV": 0.04}, "other_relaxed_structures": [{"binding": "Its Si is bonded to 1 Al and 2 Ru of the surface; 1 of its Cl is bonded to 1 Ru of the surface.", "closest_bonds": ["adsorbate Si (which had bonds to 2 Cl) to surface Ru, 2.25 Å", "adsorbate Si (which had bonds to 2 Cl) to surface Ru, 2.43 Å"], "energy_from_the_same_zero_eV": -3.56}], "structure": {"about": "In Å, from the slab's nearest atom, with z along the outward normal.", "cell_ang": [[11.907, 0.0, 0.0], [-5.954, 8.42, 0.0], [0.0, 0.0, 27.0]], "adsorbate": ["Si 1.55 0.00 1.77", "Cl 1.52 -1.61 3.11", "Cl 1.57 1.61 3.11"], "nearest_atoms_of_the_slab": ["Ru 0.00 0.00 0.00", "Ru 3.10 0.00 0.00", "Al 1.54 2.09 -0.09", "Al 1.55 -2.09 -0.10", "Al 1.55 0.00 -2.13", "Al -1.43 2.15 -0.06", "Al -1.43 -2.15 -0.06", "Al 4.52 -2.15 -0.06", "Al 4.53 2.15 -0.06", "Ru 0.09 -4.22 -0.08"]}}, "as_the_other_functionals_relaxed_it": {"rev-vdW-DF2": {"lattice_longer_by_percent": 0.5, "bond_from_its_Si_to_Ru_ang": 2.37}, "vdW-DF2": {"lattice_longer_by_percent": 2.7, "bond_from_its_Si_to_Ru_ang": 2.42}}, "orbital_levels_from_the_vacuum_eV": {"about": "An empty level within 1.2 eV of the vacuum is left out.", "r²SCAN+rVV10": {"free_adsorbate": {"highest_filled": -6.88, "lowest_empty": -3.58}}}, "runs_below": "They are those on the slab with its adsorbate, and any that ran out of memory. The references' had like inputs, and are left out with their warnings. The first steps were stopped after six on purpose, which the DFT code can call a failure.", "run_times": ["relaxations with a learned potential, and not DFT (67 atoms): 16 s on one shared H100.", "search for poses with the learned potential PET-MAD-S 1.6.0 and D3 (67 atoms): 299 s on 16 vCPUs (Intel Xeon).", "r²SCAN+rVV10 first steps from several poses in the DFT code, 4 runs (67 atoms): 210 to 366 s each on 8 vCPUs (AMD EPYC).", "r²SCAN+rVV10 relaxation, 2 runs (67 atoms): 103 to 105 s each on 8 vCPUs (AMD EPYC).", "r²SCAN+rVV10 forces at displaced structures, for vibrations, in the DFT code (67 atoms): 1,575 s on 8 vCPUs (Intel Xeon).", "r²SCAN+rVV10 single point, 3 runs (67 atoms): 204 to 750 s each on 8 vCPUs (AMD EPYC, Intel Xeon).", "rev-vdW-DF2 relaxation, 2 runs (67 atoms): 64 to 86 s each on 8 vCPUs (AMD EPYC).", "rev-vdW-DF2 single point, 2 runs (67 atoms): 58 to 68 s each on 8 vCPUs (AMD EPYC).", "vdW-DF2 relaxation, 2 runs (67 atoms): 179 to 219 s each on 8 vCPUs (Intel Xeon).", "vdW-DF2 single point, 2 runs (67 atoms): 50 to 96 s each on 8 vCPUs (AMD EPYC)."]}